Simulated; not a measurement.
{"formula": "Cu2GaAlS4", "space_group": "I-42m", "property": "Seebeck coefficient against doping and temperature", "of": {"carriers": "holes"}, "method": {"name": "Boltzmann equation at a constant relaxation time, on HSE06's bands with spin–orbit coupling, as our own script fitted them to its levels and r²SCAN's", "program": "The DFT code and BoltzTraP2 26.3.1", "known_error": "In our only tests with gaps over 1 eV in r²SCAN, on three oxides and TiCoSb, whose gaps reach 2.2 eV, it fell short of all 14 measured coefficients, typically by a third."}, "notes": ["BoltzTraP2 interpolated the bands from 156 k-points that symmetry leaves distinct, and misses further points near the edges by about 1 meV.", "Each mass is that of one parabolic band with as many holes and the same conductivity or Seebeck coefficient.", "The values without an axis are for grains of all orientations side by side.", "While one sign of carrier conducts, the coefficient depends on how the relaxation time changes with energy, and not on its length. The second set of values has scattering in proportion to the density of states, which in doped crystals missed measurements by more, nearly always falling short, and sometimes had the wrong sign.", "Doping only moves the Fermi level in the static crystal's bands, which is crude at 10²¹ per cm³. Phonon drag and polarons are left out, and whether the crystal can be so doped or so heated isn't calculated.", "The remaining notes are on the crystal's structure and ground state.", "r²SCAN puts Cu's and Ag's filled d levels too high, so such a compound's gap is typically 0.6 to 1.1 eV too narrow, and can close."], "caution": "Some of these results are doubtful; see the notes after them.", "structure": {"cell": {"a": 5.249, "c": 10.704}, "sites": [["Cu", "4d", 0, 0.5, 0.25], ["Ga", "2a", 0, 0, 0], ["Al", "2b", 0, 0, 0.5], ["S", "8i", 0.2478, 0.2478, 0.3749]], "relaxed_in": "r²SCAN", "starting_structure": "a calculated one from the Alexandria database"}, "values": {"net_doping_per_cm3": [1e+18, 1e+19, 1e+20, 1e+21], "seebeck_coefficient_microvolt_per_K": {"300 K": [554, 358, 174, 63], "600 K": [662, 465, 273, 125], "900 K": [736, 538, 343, 174]}, "seebeck_coefficient_with_scattering_by_density_of_states_microvolt_per_K": {"300 K": [475, 282, 118, 19], "600 K": [581, 384, 195, 49], "900 K": [645, 447, 252, 86]}, "seebeck_coefficient_by_axis_microvolt_per_K": {"a": {"300 K": [558, 361, 177, 65], "600 K": [667, 469, 277, 129], "900 K": [742, 544, 350, 180]}, "c": {"300 K": [547, 351, 168, 59], "600 K": [652, 454, 263, 114], "900 K": [720, 522, 327, 156]}}, "conductivity_over_relaxation_time_1e18_per_ohm_m_s": {"300 K": [0.032, 0.32, 3.1, 24], "600 K": [0.028, 0.28, 2.7, 23], "900 K": [0.024, 0.24, 2.4, 21]}, "conductivity_over_relaxation_time_by_axis_1e18_per_ohm_m_s": {"a": {"300 K": [0.032, 0.32, 3.2, 26], "600 K": [0.029, 0.29, 2.9, 25], "900 K": [0.026, 0.26, 2.6, 23]}, "c": {"300 K": [0.031, 0.3, 2.9, 21], "600 K": [0.025, 0.25, 2.4, 19], "900 K": [0.02, 0.2, 2.0, 17]}}, "fermi_level_below_the_valence_band_top_eV": {"300 K": [-0.09, -0.03, 0.04, 0.19], "600 K": [-0.26, -0.14, -0.01, 0.17], "900 K": [-0.45, -0.27, -0.09, 0.13]}, "conductivity_mass_in_electron_masses": {"300 K": [0.89, 0.89, 0.92, 1.2], "600 K": [1.0, 1.0, 1.0, 1.2], "900 K": [1.2, 1.2, 1.2, 1.3]}, "seebeck_mass_in_electron_masses": {"300 K": [1.6, 1.6, 1.6, 2.2], "600 K": [1.9, 1.9, 1.9, 2.4], "900 K": [2.2, 2.2, 2.2, 2.5]}, "highest_power_factor_over_relaxation_time_1e10_W_per_m_K2_s": {"300 K": 9.8, "600 K": 36, "900 K": 64}, "doping_at_that_power_factor_per_cm3": {"300 K": 2e+20, "600 K": 1e+21, "900 K": 1e+21}, "seebeck_coefficient_at_that_power_factor_microvolt_per_K": {"300 K": 129, "600 K": 125, "900 K": 174}, "gap_of_these_bands_eV": 2.16}, "ground_state": {"method": "r²SCAN", "program": "dft", "energy_above_hull_meV_per_atom": 13, "magnetic_order": "none"}, "notes_on_the_results": {"notes": ["The bands are r²SCAN's, corrected by a fit to HSE06's own levels at 53 k-points. Near the edges the fit misses a point that is left out of it by about 2 meV, on average.", "The bands have a gap of 2.16 eV, against a gap of 1.29 eV in r²SCAN with spin–orbit coupling.", "Within 0.3 eV of their top, the valence bands have maxima at Γ (one valley) and at Γ (one valley, 0.02 eV lower).", "The highest power factor is sought among the dopings of 10¹⁷ to 10²¹ per cm³ that give the coefficient the carriers' own sign, and leave the Fermi level within 0.5 eV of the gap. At 600 and 900 K it is still rising at one of those limits.", "The remaining notes are on the crystal's structure and ground state.", "Another structure of this formula, one from the Materials Project in space group I-4, lies 11 meV per atom below the crystal."]}, "run_times": {"this_property": ["r²SCAN+SOC single point with band energies, 4 runs (8 atoms, 75 k-points): from 8 s (bands at 22 k-points) to 18 s (bands at 97 k-points) on 16 vCPUs (AMD EPYC), summing to 48 s.", "r²SCAN+SOC single point with band energies, 2 runs (8 atoms, 75 k-points): 17 s (bands at 7 k-points) and 20 s (bands at 8 k-points) on 4 vCPUs (AMD EPYC).", "Gaussian-process model of a hybrid's correction to the bands, 3 runs: 1 s each on 4 vCPUs (AMD EPYC), summing to 3 s.", "HSE06+SOC single point with band energies, 2 runs (8 atoms, 32 k-points, light settings): 1.7 min (bands at 20 k-points) and 1.7 min (bands at 25 k-points) on 16 vCPUs (AMD EPYC).", "BoltzTraP2, band interpolation and Boltzmann transport (8 atoms, 14 bands, 156 irreducible k-points): 6 s on 4 vCPUs (AMD EPYC).", "BoltzTraP2, band interpolation and search for valleys (8 atoms, 14 bands, 156 irreducible k-points): 4 s on 4 vCPUs (AMD EPYC).", "Together these used 70 vCPU-minutes."]}}